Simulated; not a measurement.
{"material": "amorphous C₈₅B₁₀Si₅ at 3.046 g/cm³", "nominal_atomic_percent": {"B": 10.0, "C": 85.0, "Si": 5.0}, "how_its_cells_were_made": "Learned potentials (NEPs) cooled 6 melts of about 100 atoms (starting temperature 4800 to 5500 K) at 11 to 190 K/ps, at the stated density. Of several coolings of each, the amorphous one of lowest energy was annealed by the learned potential PET-MAD. The amorphous ones were 6 from NEP89. VASP, in r²SCAN+rVV10 without spin, then relaxed each glass's atoms at 0 K. Springs hindered gas molecules from forming while it was hot. The density is an input. So fast a quench leaves far more dangling bonds than a real film has, and the composition may really crystallise or unmix.", "cell": "Number 3 of 6. One cell's values scatter about the glass's.", "atoms_in_the_cell": {"B": 10, "C": 85, "Si": 5}, "structure": {"method": "A learned potential's quench, last relaxed in r²SCAN+rVV10 by our DFT code.", "cubic_cell_side_angstrom": 8.845, "positions_angstrom": {"B": [[7.82, 0.39, 0.79], [0.93, 2.02, 6.83], [8.23, 0.86, 4.61], [3.04, 1.64, 6.59], [4.11, 4.15, 7.66], [1.87, 2.08, 0.09], [7.76, 0.97, 6.96], [3.49, 6.42, 3.37], [5.7, 3.98, 3.83], [5.6, 8.36, 5.56]], "C": [[4.74, 2.24, 3.37], [6.26, 2.53, 3.55], [0.67, 4.38, 4.84], [4.4, 1.2, 4.36], [1.33, 8.43, 7.84], [1.77, 1.15, 5.84], [4.88, 0.35, 6.56], [1.87, 7.46, 5.44], [6.21, 8.79, 2.93], [1.73, 1.58, 1.59], [0.14, 3.77, 8.59], [0.52, 8.27, 3.33], [4.4, 1.58, 5.86], [3.69, 5.31, 8.77], [5.77, 0.39, 4.32], [4.25, 2.76, 8.5], [8.21, 4.49, 4.43], [8.43, 7.84, 0.83], [3.96, 6.37, 4.8], [7.17, 5.6, 0.6], [2.33, 4.2, 1.59], [5.78, 6.34, 3.19], [3.02, 0.79, 3.71], [2.96, 0.89, 2.13], [3.07, 6.74, 5.89], [7.59, 3.49, 6.51], [0.56, 0.99, 3.63], [5.85, 4.66, 5.3], [6.07, 4.78, 1.4], [6.92, 2.09, 6.09], [7.76, 7.24, 5.65], [6.72, 7.39, 2.71], [8.22, 1.26, 8.49], [0.55, 1.72, 2.28], [7.13, 7.08, 1.16], [1.51, 7.42, 4.06], [5.18, 0.56, 7.97], [6.22, 7.07, 5.93], [6.39, 5.02, 2.85], [1.68, 4.13, 3.9], [4.52, 2.86, 1.14], [6.84, 1.57, 4.6], [5.37, 3.99, 6.64], [0.22, 3.51, 7.01], [0.45, 7.23, 8.46], [1.58, 3.63, 0.07], [2.21, 4.97, 0.28], [5.49, 2.09, 7.99], [7.27, 4.38, 5.39], [5.45, 6.14, 4.86], [3.01, 3.99, 4.36], [1.89, 1.11, 4.36], [4.36, 1.6, 2.02], [6.58, 3.0, 8.67], [8.28, 2.71, 1.79], [8.06, 2.66, 0.2], [8.44, 8.72, 5.92], [6.83, 2.38, 2.17], [1.37, 6.73, 1.84], [1.07, 6.02, 0.54], [7.91, 5.04, 3.12], [6.89, 5.55, 7.91], [0.51, 7.76, 1.98], [5.26, 0.34, 1.88], [4.55, 7.88, 1.34], [3.8, 3.99, 1.92], [8.75, 4.29, 2.08], [0.92, 4.67, 6.29], [4.54, 5.26, 1.31], [6.0, 3.27, 1.17], [2.08, 6.6, 3.05], [0.8, 1.08, 8.09], [4.54, 6.53, 2.25], [4.08, 3.66, 3.42], [1.16, 8.5, 6.27], [6.61, 4.07, 7.56], [8.63, 5.0, 0.71], [3.18, 1.81, 8.15], [2.76, 8.19, 8.38], [3.68, 0.5, 8.5], [5.89, 6.65, 7.38], [1.33, 4.19, 2.52], [3.3, 8.58, 0.94], [6.75, 0.86, 1.84], [5.5, 2.46, 6.51]], "Si": [[8.53, 6.18, 7.01], [5.85, 7.85, 8.81], [3.81, 6.76, 7.66], [2.81, 4.53, 6.16], [8.1, 6.92, 3.81]]}}, "density": {"method": "It's an input.", "g_per_cm3": 3.05}, "pressure": {"method": "The static pressure at that density, in r²SCAN+rVV10 by our DFT code.", "known_error": "It was within 1.5 GPa of VASP's in 19 films. It depends on the quench, and isn't a prediction of a deposited film's stress.", "gpa": 3.9}, "thermal_conductivity": {"method": "Calculated by the harmonic theory of Allen and Feldman, in r²SCAN+rVV10 without spin, by our plane-wave PAW DFT code. That relaxed the cell's atoms again at its volume, to 0.003 eV/Å, and found its force constants by perturbation theory, at 500 eV and the k-point (¼, ¼, ¼). They were interpolated to 4×4×4 wavevectors. The long-ranged forces of the Born charges are left out in this cell, where the filled and empty levels at that k-point, which may be a defect's, lie within 0.5 eV, and the levels there are smeared by 0.05 eV. A mode's diffusivity sums its couplings to the others by the heat flux, and we gave that sum's delta function a Gaussian's standard deviation of 2.8 meV, which is four spacings of the lower half of the modes. The modes have Bose–Einstein statistics, and the structure is frozen at every temperature. Anharmonicity, the long free paths of sound waves, any electrons' heat and a film's interfaces are left out.", "known_error": "It failed its check, and can read far too low. For 17 films of silicon nitride, silicon and carbon at room temperature, it gave a median 0.7 of the measured value, and 0.4 to 1.0 for eight in ten. It told them apart no better than one constant does. Hydrogenated silicon came out at a third of the measured value, and a bulk diamond-like carbon at under a tenth. Three carbon films read 0.8 to 1.5 at room temperature, and 0.4 to 0.9 at 100 K.", "cautions": ["Some of these results are doubtful; see the notes after them."], "at_300_k_w_per_m_k": 1.97, "along_x_y_and_z_at_300_k_w_per_m_k": [2.01, 1.49, 2.4], "by_temperature_w_per_m_k": {"100 K": 0.444, "150 K": 0.852, "200 K": 1.27, "250 K": 1.65, "300 K": 1.97, "400 K": 2.44, "500 K": 2.75, "600 K": 2.96}, "notes_on_the_results": {"cautions": ["In this cell, halving or doubling the Gaussian changes the value at 300 K by 12%.", "In this cell, halving or doubling the Gaussian changes the value at 100 K by 37%."]}}, "run_times": ["r²SCAN+rVV10 relaxation, perturbation theory and Allen–Feldman sums in our DFT code (100 atoms): 275 s on 16 vCPUs (AMD EPYC)."]}